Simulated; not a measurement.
{"formula": "V4O7F5", "space_group": "P1", "property": "altermagnetism and spin splitting", "method": {"name": "r²SCAN+U (U = 1 eV on V)", "program": "dft", "known_error": "Its classing of a given order agreed with a second analysis for all 137 antiferromagnets in our tests, so it is as sure as the calculated order and structure."}, "notes": ["The remaining notes are on the crystal's structure and ground state.", "r²SCAN+U can choose the wrong magnetic order, or give one to a crystal that really has none.", "A U can give moments to a compound with one d electron that really has none, as it does the metal SrVO₃, and VO₂, whose ions really pair."], "structure": {"cell": {"a": 5.078, "b": 5.23, "c": 8.812, "alpha": 105.98, "beta": 90.01, "gamma": 118.62}, "sites": [["V", "1a", 0, 0, 0], ["V", "1a", 0.2097, 0.4988, 0.7867], ["V", "1a", 0.4952, -0.0051, 0.5065], ["V", "1a", 0.7622, 0.5656, 0.2662], ["O", "1a", 0.1875, 0.8014, 0.3729], ["O", "1a", 0.198, 0.8123, 0.9438], ["O", "1a", 0.2257, 0.3126, 0.9126], ["O", "1a", 0.6768, 0.8032, 0.4516], ["O", "1a", 0.7022, 0.8022, 0.866], ["O", "1a", 0.8124, 0.7839, 0.1544], ["O", "1a", 0.8583, 0.3066, 0.7039], ["F", "1a", 0.3155, 0.8264, 0.6638], ["F", "1a", 0.3424, 0.2872, 0.204], ["F", "1a", 0.3559, 0.3251, 0.6185], ["F", "1a", 0.7217, 0.3029, 0.4158], ["F", "1a", 0.845, 0.2766, 0.1199]], "relaxed_in": "r²SCAN+U (U = 1 eV on V)", "starting_structure": "a calculated one from the Alexandria database"}, "values": {"is_altermagnet": false, "largest_spin_moment_within_a_sphere_μB": 0.7}, "ground_state": {"method": "r²SCAN+U", "program": "dft", "energy_above_hull_meV_per_atom": 7, "magnetic_order": "antiferromagnetic"}, "notes_on_the_results": {"notes": ["In the calculated order, spins are opposed in all of the V4–V4 pairs at 5.08 Å and in none at 5.23 Å. An element's sites are numbered as they come in the structure. The real crystal's pattern can be another.", "It isn't an altermagnet, since a translation takes one spin's atoms to the other's, which makes the two spins' bands the same at every k-point. None of the orders that were searched is one."]}}